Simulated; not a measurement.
{"formula": "AgBi5Se8", "space_group": "F-43m", "property": "spin–orbit splittings at the band edges", "method": {"name": "r²SCAN with spin–orbit coupling", "program": "dft", "known_error": "In our tests on 11 semiconductors with no atom heavier than tellurium, r²SCAN's split-off energies were typically 5% under the measured ones (in Carrier and Wei, arXiv:cond-mat/0403409), while its gaps are usually too narrow, and its spin splittings have had only one test against measurement (Sakano et al., arXiv:1205.3005)."}, "notes": ["The bands, and so the gap, were made self-consistent with spin–orbit coupling, with no atom moved.", "The remaining notes are on the crystal's structure and ground state.", "r²SCAN+rVV10 puts Cu's and Ag's filled d levels too high, so such a compound's gap is typically 0.6 to 1.1 eV too narrow, and can close.", "With spin–orbit coupling a gap in r²SCAN+rVV10 is usually too narrow, so it needn't be nearer the real one than the gap without."], "structure": {"cell": {"a": 12.026}, "sites": [["Ag", "4a", 0, 0, 0], ["Bi", "4c", 0.25, 0.25, 0.25], ["Bi", "16e", 0.6299, 0.6299, 0.6299], ["Se", "16e", 0.3832, 0.3832, 0.3832], ["Se", "16e", 0.8711, 0.8711, 0.8711]], "relaxed_in": "r²SCAN+rVV10", "starting_structure": "a calculated one from the Alexandria database"}, "values": {"r²SCAN_gap_without_the_coupling_eV": 1.37, "r²SCAN_gap_with_the_coupling_eV": 0.95, "valence_top_at": "W", "conduction_bottom_at": "Γ", "valence_spin_splitting_meV": 37, "conduction_spin_splitting_meV": 0, "conduction_spin_splitting_coefficient_α_eV_Å": "under 0.05"}, "ground_state": {"method": "r²SCAN+rVV10", "program": "dft", "energy_above_hull_meV_per_atom": 69, "magnetic_order": "none"}, "notes_on_the_results": {"notes": ["Without the coupling, neither edge is a threefold level that lies clear of the other bands, so no split-off energy is given.", "Spins at the valence edge: the band's two branches lie 37 meV apart. The edge is a valley away from the k-points at which time reversal makes them meet, so it has no linear coefficient. Of such points the band comes nearest to the edge at X, 124 meV lower, near which its branches part by 2αk, with α of 0.14 eV Å across [1 0 0] and next to nothing along it.", "Spins at the conduction edge: the band's two branches lie within 1 meV of each other. Near Γ they have no splitting that is linear in k, or one with a coefficient under 0.05 eV Å."]}, "run_times": {"this_property": ["r²SCAN single point, 2 runs (14 atoms): 5 s (3×3×3 k-mesh) and 17 s (5×5×5 k-mesh) on 4 vCPUs.", "r²SCAN single point with band energies, 3 runs (14 atoms, 3×3×3 k-mesh): from 11 s (bands at 7 k-points) to 25 s (bands at 22 k-points) on 4 vCPUs, summing to 55 s.", "r²SCAN+SOC single point with band energies (14 atoms, 3×3×3 k-mesh, with a search for the band edges over many further k-points): 53 s on 16 vCPUs (AMD EPYC).", "Together these used 19 vCPU-minutes."]}}